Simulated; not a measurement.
{"formula": "DyRu3B2", "space_group": "P6/mmm", "property": "orbital make-up of the electronic states", "method": {"name": "r²SCAN, with Löwdin's projections of the states", "program": "our DFT code", "known_error": "In our tests on 61 crystals, our DFT code and VASP agreed within 0.05 eV on a centre and 1 point on a share nine times in ten, but another choice of orbitals often changes a share by 10 to 60% of itself, and typically moves a centre by 0.1 eV, or by 0.3 for an early metal's d and 0.7 for a metal's p."}, "notes": ["Our DFT code projects the states on free atoms' orbitals, made orthogonal by Löwdin's method, and our own script averages over energy, so counts and shares are approximate.", "A shell's centre is the mean energy of the middle 80% of its filled states, over all its element's atoms, and its marks are the means around their 10% and 90% points. Its count includes its share of the bonds, so a formally empty shell has one too.", "Energies are from the Fermi level, and states are counted down to −12 eV, or −17 for Dy 5d and B 2p. A shell may have gaps between its marks, so its centre is a mean and needn't be a level. Weight in a distant band can pull a mark far out, and the centre too.", "Densities of states are of both spins, and are converged to about 5%, except beside narrow peaks and in dips. Those at the Fermi level are averaged over about 0.1 eV, so beside a steep edge they take in its tail.", "The rest of the states lies in shells that aren't named, such as most elements' outer s, or in no orbital, as between the atoms. Most metals' empty p shells aren't projected on, so their neighbours' counts and shares take in part of that weight.", "The d shell of Dy is wide enough to take in part of the neighbours' states, so its weight in the filled states and at the Fermi level can be too high.", "The remaining notes are on the crystal's structure and ground state.", "Dy is calculated as trivalent, with its 4f electrons held in the core, so their moment and levels are left out. Its PAW file is pslibrary's, regenerated with an added f projector that was set by agreement with VASP."], "structure": {"cell": {"a": 5.469, "c": 3.016}, "sites": [["Dy", "1a", 0, 0, 0], ["Ru", "3g", 0.5, 0, 0.5], ["B", "2c", "1/3", "2/3", 0]], "relaxed_in": "r²SCAN", "starting_structure": "a measured one from the Crystallography Open Database"}, "values": {"filled_shells": {"Dy 5d": {"electrons_per_atom": 2.0, "centre_eV": -2.4, "lower_mark_eV": -5.9, "upper_mark_eV": -0.6}, "Ru 4d": {"electrons_per_atom": 7.2, "centre_eV": -2.64, "lower_mark_eV": -5.8, "upper_mark_eV": -0.5}, "B 2p": {"electrons_per_atom": 2.4, "centre_eV": -3.88, "lower_mark_eV": -5.9, "upper_mark_eV": -1.3}}, "states_at_the_fermi_level_per_eV_per_atom": 0.59, "mean_states_per_eV_per_atom_in_ranges_from_the_fermi_level": {"−1.5 to 0 eV": 1.01, "−0.3 to 0 eV": 0.69, "0 to 0.3 eV": 0.59, "0 to 1.5 eV": 0.38}, "shares_at_the_fermi_level_percent": {"Ru 4d": 85, "B 2p": 7, "Dy 5d": 4, "the rest": 4}, "states_at_the_fermi_level_per_eV_per_atom_of_its_element": {"Dy 5d": 0.15, "Ru 4d": 1.01, "B 2p": 0.13}}, "ground_state": {"method": "r²SCAN", "program": "our DFT code", "energy_above_hull_meV_per_atom": 0, "magnetic_order_without_4f_moments": "none"}, "notes_on_the_results": {"notes": ["Within 1.5 eV of the Fermi level the density of states, per eV and atom and averaged over about 0.1 eV, is highest (1.37) at −1.15 eV. It stays above half of that from −1.78 to −0.18 eV, which reaches beyond those 1.5 eV. Within 1.5 eV of the Fermi level it is lowest (0.25) at +0.75 eV."]}, "run_times": {"this_property": ["Our DFT code, r²SCAN single point with density of states (6 atoms, 768 k-points, 4,312-point k-mesh for the density of states): 25 s on 4 vCPUs (AMD EPYC)."]}}